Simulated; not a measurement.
{"formula": "ZnInGaO4", "space_group": "R3m", "property": "point defect", "of": {"defect": "Ag on In's site"}, "method": {"name": "r²SCAN supercell at one k-point, searched from several starting structures in PBEsol, corrected for its size, and set against HSE06's band edges, with the energies of the states that are stable or nearly so from a larger supercell of 175 atoms", "program": "VASP 6.6.1, with our DFT code for the band edges and the permittivity, and pydefect 0.10.1 for the correction", "known_error": "Twenty-nine levels of Ti to Cu, nearly all in tetrahedral semiconductors, were 0.2 eV from measured ones on average, but both in gaps of over 3.5 eV were 0.8 too high; formation energies were 0.5 eV off for Schottky and Frenkel pairs, nearly all in halides, and a like calculation of neutral oxygen vacancies was 0.8 eV off; those tests had no larger supercell and no 4d or 5d guest."}, "notes": ["Charges from +2 to −4 were calculated, in a supercell of 63 atoms whose images lie 9.9 Å apart. There, at one mean-value k-point, away from Γ, VASP relaxed 37 defect structures with PBEsol, and then, with r²SCAN, the best at each charge that the defect held. A relaxation stops, often at its first step in the second functional, once it is predicted to gain under 4 meV more in the first or 8 meV in the second, and that gain is counted. One that runs out of steps may have up to 50 meV left. The size correction (after Kumagai and Oba) uses a static permittivity of 9.4 to 13.0 by axis.", "O₂ is taken as no richer than at 1000 K and 1 bar, and all else is at 0 K.", "The remaining notes are on the crystal's structure and ground state.", "The gap of an oxide of Zn, Cd, In or tetravalent Sn in r²SCAN is often half the real one."], "caution": "Some of these results are doubtful; see the notes after them.", "structure": {"cell": {"a": 3.311, "c": 25.764}, "sites": [["Zn", "3a", 0, 0, 0], ["In", "3a", 0, 0, 0.2157], ["Ga", "3a", 0, 0, 0.4316], ["O", "3a", 0, 0, 0.0977], ["O", "3a", 0, 0, 0.3553], ["O", "3a", 0, 0, 0.5074], ["O", "3a", 0, 0, 0.9235]], "relaxed_in": "r²SCAN", "starting_structure": "a calculated one from the Materials Project"}, "values": {"host_band_gap_eV": 3.01, "stable_charges": null, "transition_levels": [{"charges": "+2/+1", "above_valence_band_eV": null, "below_conduction_band_eV": null}, {"charges": "+1/0", "above_valence_band_eV": null, "below_conduction_band_eV": null}, {"charges": "0/-1", "above_valence_band_eV": null, "below_conduction_band_eV": null}, {"charges": "-1/-2", "above_valence_band_eV": 2.93, "below_conduction_band_eV": 0.08}], "formation_energy_with_fermi_level_at_valence_band_top_eV": {"+2": null, "+1": null, "0": null, "-1": 4.21, "-2": 7.13}, "formation_energy_with_fermi_level_in_mid_gap_eV": null, "growth_for_these_energies": {"favours_the_defect": "most", "chemical_potentials_from_elements_at_0_K_eV": {"Ag": 0.0, "In": -2.98}, "in_equilibrium_with": ["the phases into which the crystal would decompose, in its place", "elemental Ag", "O₂ gas at 1000 K and 1 bar", "solid In₂O₃ from the Materials Project"]}, "unpaired_electrons": {"+2": 0, "+1": 1, "0": 2, "-1": 1, "-2": 0}}, "ground_state": {"method": "r²SCAN", "program": "our DFT code", "energy_above_hull_meV_per_atom": 22, "magnetic_order": "none"}, "notes_on_the_results": {"notes": ["Aligned by the mean electrostatic potential, HSE06's valence-band top lies 0.96 eV below r²SCAN's, and its conduction-band bottom 0.29 eV above r²SCAN's, whose gap is 1.76 eV with the supercell's settings. Unless it is said below, a deep level stays put while those edges move, so its depth changes by that edge's shift.", "With r²SCAN, VASP also relaxed the states that are stable or nearly so in a larger supercell, of 175 atoms whose images lie 12.8 Å apart, and corrected them likewise. That changed their energies by −0.09 eV at +2, −0.04 eV at +1, −0.02 eV at 0, 0.00 eV at −1 and −0.04 eV at −2. The results include those changes, while the structures, the relaxation that follows a capture and any other state's energy are the first cell's. Counting from the valence-band top, the first cell alone gave (+2/+1) at 0.53 eV; (+1/0) at 1.06 eV; (0/−1) at 2.09 eV; (−1/−2) at 2.97 eV. Not all of that is settled.", "At a charge of −2, it has 6 O at 2.39 to 2.48 Å, where In had 6 O at 2.19 Å. At a charge of −1, with one unpaired electron and 47% of the atoms' spin on one Ag, it has 6 O at 2.20 to 2.45 Å, where In had 6 O at 2.19 Å. At a charge of 0, with two unpaired electrons and 38% of the atoms' spin on one Ag, it has 6 O at 2.20 Å, where In had 6 O at 2.19 Å. At a charge of +1, with one unpaired electron and 77% of the atoms' spin on one Ag and two O, it has 6 O at 2.07 to 2.24 Å, where In had 6 O at 2.19 Å. At a charge of +2, it has 6 O at 2.06 Å, where In had 6 O at 2.19 Å.", "These energies put the crystal 22 meV per atom above its competing phases of other formulas, which is within the functional's error, so it is taken as level with them, which narrows the chemical potentials' range or fixes them.", "The following capture's numbers are only for information, and aren't settled, since the energy of one of its two charges isn't. At a charge of +1 the defect can capture an electron from the conduction-band bottom, which frees 1.93 eV. The atoms then move, by 1.6 amu^½ Å in mass-weighted distance, and give 0.83 eV to phonons, so the emission peaks at 1.11 eV. Of that relaxation, 0.30 eV is the correction for the cell's size, mostly for the ions' polarisation beyond it. The motion and its forces are only those within the cell. By the forces that set off that motion, the phonons' mean energy is 59 meV, and so the Huang–Rhys factor is 14. That makes the band 0.52 eV wide at half its height in the cold, and 0.58 eV at 300 K. The two states' parabolas cross 0.37 eV up, which is the classical barrier to capture without light. Any error in HSE06's gap passes into these energies. Stiff modes rule the phonons' mean energy, so the Huang–Rhys factor is a lower bound. This isn't the light of a transition within Ag's own d or f shells, which wasn't calculated. In our tests in GaN, this method's emission peaks were 0.15 to 0.9 eV too low.", "Where Ag has a partly filled d or f shell, its levels are less sure, since r²SCAN misplaces such a shell. That near the conduction-band bottom, and at so high a charge, (−1/−2) may not lie in the gap at all, given the error of the correction for the cell's size.", "This method gives each carrier all of its band edge's move from r²SCAN to HSE06, or none of it, though a carrier may really take a part. Carriers that several atoms near the defect share, or that spread widely only in the larger supercell, are given none, which may leave the calculated state too low at a charge of +2, +1 and 0. So the energy at a charge of +2, +1 or 0 turns on that, and isn't settled. That leaves the list of stable charges, the formation energy in mid-gap and the levels (+2/+1), (+1/0) and (0/−1) unsettled.", "These numbers aren't settled, and are only for information. The charges that came out stable are +2, +1, 0, −1 and −2. With the Fermi level at the valence-band top, the formation energy came out at 0.43 eV at a charge of +2, 1.01 eV at +1 and 2.09 eV at 0. Counted from the valence-band top, the runs put the level (+2/+1) at 0.58 eV, the level (+1/0) at 1.08 eV and the level (0/−1) at 2.12 eV. In mid-gap the formation energy came out at 2.09 eV.", "The level (−1/−2) lies inside r²SCAN's own conduction band, and would leave the gap if it moved with that edge to HSE06's. Each charge's spin was chosen at a k-point that splits degenerate levels, and in PBEsol unless another came close there, so a higher one may be the true one. Only the nearest neighbours are listed, so longer bonds may be left out. HSE06 often makes so wide a gap too narrow, by a few tenths of an eV or, in the widest, by over 2 eV, so levels may lie further from one edge or both than is given, and one just inside the true gap may be missed. The edges' error also passes into the formation energies of charged states, and of those with a shallow or localised carrier."]}, "run_times": {"this_property": ["Our DFT code, r²SCAN single point (7 atoms, 121 k-points): 4 s on 4 vCPUs (AMD EPYC).", "Our DFT code, HSE06 single point with band energies (7 atoms, 121 k-points, bands at 3 k-points): 31 s on 16 vCPUs (AMD EPYC).", "Our DFT code, r²SCAN single point with band energies (7 atoms, 432 k-points, bands at 4 k-points): 5 s on 4 vCPUs (AMD EPYC).", "Our DFT code, r²SCAN DFPT Γ-point phonons, permittivity and Born charges with their ground state (7 atoms, 256 k-points, further k-points of its own for the field's response): 15 s on 16 vCPUs (AMD EPYC).", "pydefect, finite-size charge corrections, 36 runs: 2 to 4 s each on 4 vCPUs (AMD EPYC), summing to 97 s.", "Its runs, timed or not, include those on the perfect crystal, and any on an element, but not those behind its hull of competing phases."]}}